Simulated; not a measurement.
{"formula": "GaSb", "space_group": "F-43m", "property": "Seebeck coefficient against doping and temperature", "of": {"carriers": "holes"}, "method": {"name": "Boltzmann equation at a constant relaxation time, on HSE06's bands with spin–orbit coupling, as our own script fitted them to its levels and r²SCAN's", "program": "The DFT code and BoltzTraP2 26.3.1", "known_error": "In our tests on 16 doped crystals with gaps under 1 eV in r²SCAN, it missed 66 measured coefficients by 20 μV/K in the median, and nine in ten by under 70."}, "notes": ["BoltzTraP2 interpolated the bands from 150 k-points that symmetry leaves distinct, and misses further points near the edges by about 1 meV.", "Each mass is that of one parabolic band with as many holes and the same conductivity or Seebeck coefficient. Those are of the holes alone, and count the undoped crystal's own among them.", "While one sign of carrier conducts, the coefficient depends on how the relaxation time changes with energy, and not on its length. The second set of values has scattering in proportion to the density of states, which in doped crystals missed measurements by more, nearly always falling short, and sometimes had the wrong sign.", "Doping only moves the Fermi level in the static crystal's bands, which is crude at 10²¹ per cm³. Phonon drag and polarons are left out, and whether the crystal can be so doped or so heated isn't calculated.", "The remaining notes are on the crystal's structure and ground state.", "Without spin–orbit coupling, a narrow gap in r²SCAN+rVV10 of a compound of Sb, Te, Hg or Tl can be too wide as well as too narrow.", "With spin–orbit coupling a gap in r²SCAN+rVV10 is usually too narrow, so it needn't be nearer the real one than the gap without."], "caution": "Some of these results are doubtful; see the notes after them.", "structure": {"cell": {"a": 6.104}, "sites": [["Ga", "4a", 0, 0, 0], ["Sb", "4c", 0.25, 0.25, 0.25]], "relaxed_in": "r²SCAN+rVV10", "starting_structure": "a calculated one from the Materials Project"}, "values": {"net_doping_per_cm3": [1e+18, 1e+19, 1e+20, 1e+21], "seebeck_coefficient_microvolt_per_K": {"300 K": [382, 194, 64, null], "600 K": [479, 286, 122, null], "900 K": [315, 344, 172, null]}, "seebeck_coefficient_with_scattering_by_density_of_states_microvolt_per_K": {"300 K": [327, 145, 31, null], "600 K": [408, 225, 68, null], "900 K": [-104, 261, 104, null]}, "conductivity_over_relaxation_time_1e18_per_ohm_m_s": {"300 K": [0.1, 0.98, 8.6, null], "600 K": [0.092, 0.91, 8.2, null], "900 K": [0.11, 0.84, 7.8, null]}, "undoped_seebeck_coefficient_microvolt_per_K": {"600 K": -382, "900 K": -276}, "undoped_seebeck_coefficient_with_scattering_by_density_of_states_microvolt_per_K": {"600 K": -544, "900 K": -354}, "undoped_conductivity_over_relaxation_time_1e18_per_ohm_m_s": {"600 K": 0.0047, "900 K": 0.093}, "undoped_carriers_of_each_sign_per_cm3": {"600 K": 1.3e+16, "900 K": 3.1e+17}, "fermi_level_below_the_valence_band_top_eV": {"300 K": [-0.05, 0.02, 0.17, null], "600 K": [-0.16, -0.03, 0.15, null], "900 K": [-0.28, -0.11, 0.12, null]}, "conductivity_mass_in_electron_masses": {"300 K": [0.28, 0.29, 0.33, null], "600 K": [0.31, 0.31, 0.34, null], "900 K": [0.33, 0.34, 0.36, null]}, "seebeck_mass_in_electron_masses": {"300 K": [0.42, 0.42, 0.47, null], "600 K": [0.45, 0.45, 0.5, null], "900 K": [0.49, 0.5, 0.54, null]}, "highest_power_factor_over_relaxation_time_1e10_W_per_m_K2_s": {"300 K": 4.1, "600 K": 15, "900 K": 32}, "doping_at_that_power_factor_per_cm3": {"300 K": 3e+19, "600 K": 8e+20, "900 K": 8e+20}, "seebeck_coefficient_at_that_power_factor_microvolt_per_K": {"300 K": 128, "600 K": 53, "900 K": 77}, "with_a_coefficient_of_at_least_100_microvolt_per_K": {"highest_power_factor_over_relaxation_time_1e10_W_per_m_K2_s": {"600 K": 12, "900 K": 29}, "doping_at_that_power_factor_per_cm3": {"600 K": 2e+20, "900 K": 4e+20}, "seebeck_coefficient_at_that_power_factor_microvolt_per_K": {"600 K": 102, "900 K": 100}}, "gap_of_these_bands_eV": 0.66}, "ground_state": {"method": "r²SCAN+rVV10", "program": "dft", "energy_above_hull_meV_per_atom": 0, "magnetic_order": "none"}, "notes_on_the_results": {"notes": ["The bands are r²SCAN's, corrected by a fit to HSE06's own levels at 58 k-points. Near the edges the fit misses a point that is left out of it by about 1 meV, on average.", "The bands have a gap of 0.66 eV, against a gap of 0.30 eV in r²SCAN with spin–orbit coupling.", "Within 0.3 eV of their top, the valence bands have maxima at Γ (one valley, shared by 2 bands).", "The undoped crystal's own electrons and holes change the coefficient by 10 μV/K or more up to 10¹⁸ per cm³ at 900 K, and the second set's often at heavier doping and lower temperature too. Those values hang on the gap, and on giving electrons and holes the same relaxation time.", "The undoped values hang on the gap, and the coefficient above all on the assumption that electrons and holes have the same relaxation time. At 600 K they hold only for a perfect crystal, since a real one's defects can outnumber so few carriers. At 300 K the gap is too wide for the sums to give them.", "A null Seebeck coefficient at one doping is where the Fermi level would lie over 0.5 eV beyond the gap, which wasn't calculated.", "The highest power factor is sought among the dopings of 10¹⁷ to 10²¹ per cm³ that give the coefficient the carriers' own sign, and leave the Fermi level within 0.5 eV of the gap. At 600 and 900 K it is still rising at one of those limits. At 600 and 900 K its coefficient is under 100 μV/K in size, so the carriers' own conduction of heat would leave a poor thermoelectric."]}, "run_times": {"this_property": ["r²SCAN single point, 2 runs (2 atoms): 2 s (6×6×6 k-mesh) and 2 s (9×9×9 k-mesh) on 4 vCPUs (Intel Xeon).", "r²SCAN single point with band energies, 2 runs (2 atoms, 7×7×7 k-mesh): 2 s (bands at 9 k-points) and 3 s (bands at 83 k-points) on 4 vCPUs (Intel Xeon).", "r²SCAN+SOC single point with band energies, 6 runs (2 atoms, 7×7×7 k-mesh): from 8 s (bands at 8 k-points) to 19 s (bands at 76 k-points) on 4 vCPUs, summing to 68 s.", "Gaussian-process model of a hybrid's correction to the bands, 3 runs: 1 s each on 4 vCPUs (AMD EPYC), summing to 3 s.", "HSE06+SOC single point with band energies, 2 runs (2 atoms, 5×5×5 k-mesh, light settings): 2.0 min (bands at 20 k-points) and 2.8 min (bands at 28 k-points) on 16 vCPUs.", "BoltzTraP2, band interpolation and Boltzmann transport (2 atoms, 10 bands, 150 irreducible k-points): 18 s on 4 vCPUs (AMD EPYC).", "BoltzTraP2, band interpolation and search for valleys (2 atoms, 10 bands, 150 irreducible k-points): 21 s on 4 vCPUs (AMD EPYC).", "Together these used 84 vCPU-minutes."]}}